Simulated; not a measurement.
{"formula": "BaSnPoO6", "space_group": "P312", "property": "refractive index and optical absorption", "method": {"name": "r²SCAN by independent particles, moved to HSE06's gap, without excitons, local fields, phonons or spin–orbit coupling", "program": "dft", "known_error": "In our tests on 54 crystals with direct gaps over 1.2 eV, it missed the refractive index measured below the gap by 3% on average, while Abbe numbers were about a quarter too high, and absorption near the edge was often only half the measured."}, "notes": ["If p, d or f levels of Po form a band edge, spin–orbit coupling mixes them, which can brighten a weak or forbidden transition, though not one that parity forbids, and can shrink the spread between polarisations.", "The onsets share the error of HSE06's gap. In our tests on 31 oxides and halides of Zn, Cd, Ga, In, Ge, Sn or Sb, HSE06's gap was nearly always narrower than the measured one, by 0.55 eV on average.", "The remaining notes are on the crystal's structure and ground state.", "Nearly all the compounds of Po from which the hull is built are copies of like elements' compounds, so a missing competing phase is likelier than usual.", "The gap of an oxide of Zn, Cd, In or tetravalent Sn in r²SCAN is often half the real one."], "values": {"refractive_index_at_long_wavelengths": 1.9, "electronic_permittivity": 3.63, "refractive_index_at_589_nm": 1.96, "refractive_index_at_589_nm_by_polarisation": {"across c": 1.98, "along c": 1.92}, "birefringence_at_long_wavelengths": 0.052, "birefringence_at_589_nm": 0.061, "abbe_number": 19, "onset_of_direct_absorption_at_1_per_μm_eV": 3.58, "onset_above_band_gap_eV": 0.46, "onset_of_direct_absorption_at_10_per_μm_eV": 3.84, "direct_absorption_at_589_nm_per_μm": 0, "efficiency_of_an_ideal_solar_cell_0.5_μm_thick_by_direct_absorption_percent": 1.3}, "structure": {"cell": {"a": 5.489, "c": 5.787}, "sites": [["Ba", "1a", 0, 0, 0], ["Sn", "1d", "1/3", "2/3", 0.5], ["Po", "1f", "2/3", "1/3", 0.5], ["O", "6l", 0.3842, 0.0033, 0.7]], "relaxed_in": "r²SCAN", "starting_structure": "a guess, made by putting other elements into another crystal's structure, with its cell estimated from like compounds, by learned potentials and a fit to DFT's volumes"}, "ground_state": {"method": "r²SCAN", "program": "dft", "energy_above_hull_meV_per_atom": 20, "magnetic_order": "none"}, "notes_on_the_results": {"notes": ["Every transition is moved up by 0.99 eV, which makes the least direct gap 3.16 eV, as in HSE06. The band gap in HSE06 is 3.11 eV, and without phonons nothing is absorbed between the two.", "The transition across r²SCAN's least direct gap, at Γ, is weak: its Kane energy 2|p|²/m is 0.03 eV, as a mean over polarisations (0.05 across c and 0.00 along c). That is summed over the 2 transitions within about 0.03 eV of the lowest. The first transition at that point whose mean Kane energy is 1 eV or more lies 0.56 eV higher.", "Direct absorption that is under 1 per μm, but can still matter in a thick piece, begins at the least direct gap of 3.16 eV.", "Some polarisation reaches 1 per μm at 3.53 eV, and at 3.68 eV all of them do, a spread of 0.15 eV. By axis, it is first reached at 3.53 eV across c and 3.68 eV along c.", "Up to 10 eV, the mean ε₂, smoothed by 0.1 eV, has 5 peaks, of which the lowest in energy and the most prominent are 3.1 at 4.4 eV, 1.1 at 6.4 eV, 6.7 at 7.7 eV and 4.5 at 8.3 eV.", "Sunlight (AM1.5G) offers 1.3 mA/cm² above the band gap of 3.11 eV, of which a film 500 nm thick on a mirror, with no reflection at its front, absorbs 0.5 by direct transitions. With only the radiative loss of a perfect absorber with that gap, a film's efficiency would be 1.3%."]}, "run_times": {"this_property": ["HSE06 single point with band energies (9 atoms, 81 k-points, bands at 5 k-points): 64 s on 16 vCPUs (Intel Xeon).", "r²SCAN single point with independent-particle optics, 2 runs (9 atoms, 5×5×5 k-mesh): 21 s (1 k-point for the optics, 20 empty bands) and 9.9 min (37 empty bands, k·p interpolation between the k-points) on 4 vCPUs (Intel Xeon).", "Together these used 58 vCPU-minutes."]}}